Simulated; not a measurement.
{"formula": "KPt2F11", "space_group": "Ibam", "property": "a calculation that gave no result", "of": {"calculation": "magnetocrystalline anisotropy", "settings": {"functional": "r2SCAN", "self-consistent": false}}, "method": {"name": "magnetocrystalline anisotropy, for the crystal as relaxed in r²SCAN", "program": "dft"}, "notes": ["The remaining notes are on the crystal's structure and ground state.", "The ground state's two gaps alone don't show whether spin–orbit coupling has inverted the bands.", "The magnetic orders were compared without spin–orbit coupling, which is strong on Pt, and can change which is lowest.", "r²SCAN can choose the wrong magnetic order, or give one to a crystal that really has none."], "caution": "The crystal's structure or ground state is in some doubt; see the notes after the results.", "structure": {"cell": {"a": 9.288, "b": 9.483, "c": 10.887}, "sites": [["K", "4a", 0, 0, 0.25], ["Pt", "8j", 0.1468, 0.3424, 0], ["F", "4d", 0.5, 0, 0], ["F", "8j", 0.2184, 0.6957, 0], ["F", "16k", 0.0425, 0.247, 0.1221], ["F", "16k", 0.2471, 0.0637, 0.3778]], "relaxed_in": "r²SCAN", "starting_structure": "a calculated one from the Alexandria database"}, "ground_state": {"method": "r²SCAN", "program": "dft", "energy_above_hull_meV_per_atom": 16, "magnetic_order": "ferromagnetic", "kind_of_order_is_decided_in_this_method": false}, "notes_on_the_results": {"notes": ["The anisotropy is not settled, since the spins' response to spin–orbit coupling could not be solved in second variation. Self-consistent runs, which don't need that response, weren't made.", "The remaining notes are on the crystal's structure and ground state.", "The magnetic order is undecided, since the lowest states are too close to rank with confidence.", "Without a U, the gap in r²SCAN of a compound with moments on an open d shell can be several times too narrow."]}, "run_times": {"this_calculation": ["r²SCAN single point with force-theorem magnetic anisotropy, stopped by an error (28 atoms, 32 k-points, spin-polarised): 61 s on 16 vCPUs (Intel Xeon).", "r²SCAN single point (28 atoms, 32 k-points, spin-polarised): 15 s on 16 vCPUs (AMD EPYC).", "pymatgen, Ewald sums of magnetic dipoles: 1 s on 4 vCPUs (AMD EPYC).", "Together these used 20 vCPU-minutes."]}}